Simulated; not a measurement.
{"series": "the reactions of one O vacancy (at O135, a vacancy of O) in a stack of amorphous Al₂O₃ on amorphous InGaZn₄O₇, by the reagent", "what_changes": "the reagent", "about": "These values are gathered from the members' own records, and the series may have further members that aren't given here. A pair of members is compared in the methods that have both. The methods disagree on it if two put it in opposite orders, each by more than any stated margin, and it's otherwise too close to tell if one is within that margin. Signs are counted likewise. A percentage is null where the mean size is within the margin. Agreement between methods doesn't show that they're right.", "quantities": [{"quantity": "the barrier from the start, in eV", "methods_and_checks": [{"for": ["H that leaves", "a proton that strips its H"], "about": "Plane-wave PAW DFT, with waves that fade out about a cutoff of 510 eV and end at 561, the one k-point (¼, ¼, ¼) and 0.01 eV of Gaussian smearing. A learned potential proposed each route, and r²SCAN and HSE06 each relaxed its ends and its elastic band, unless a member's note says otherwise. The other hybrids are single points on HSE06's path, and the other functionals on r²SCAN's. Each member has its own lowest route, so the partner atoms can differ, as well as what the series changes. A route has a start and an end. Each is this route's own local minimum, with the reactants or the products side by side, and their lowest form can lie well under it. Against 10 measured activation energies of H₂'s reaction with dangling bonds and of the H's loss, with zero-point terms, HSE06 was 0.35 eV off on average (16% of their size). That missed our marks, but beat predicting no change between like cases. The others' mean misses were: HISS 0.36 eV (17%), r²SCAN 0.39 eV (18%). At the Si and Ge of a channel, its barriers counted from H₂ in the gas were on average 0.33 eV too low (21%), and its energies to free an H atom 0.48 eV too high (18%). Some of the measured barriers count from H₂ dissolved in the oxide, which could move that first error by 0.1 eV (6%) either way. Those are all in Si, SiGe, SiC or SiO₂, and no other material's, passivant's or step's energy was checked."}, {"for": ["H₂"], "about": "Plane-wave PAW DFT, with waves that fade out about a cutoff of 510 eV and end at 561, the one k-point (¼, ¼, ¼) and 0.01 eV of Gaussian smearing. A learned potential proposed each route, and r²SCAN and HSE06 each relaxed its ends and its elastic band, unless a member's note says otherwise. The other hybrids are single points on HSE06's path, and the other functionals on r²SCAN's. Each member has its own lowest route, so the partner atoms can differ, as well as what the series changes. A route has a start and an end. Each is this route's own local minimum, with the reactants or the products side by side, and their lowest form can lie well under it. A site alone was relaxed once from the clean stack's structure, with no search for lower forms. Against 10 measured activation energies of H₂'s reaction with dangling bonds and of the H's loss, with zero-point terms, HSE06 was 0.35 eV off on average (16% of their size). That missed our marks, but beat predicting no change between like cases. The others' mean misses were: HISS 0.36 eV (17%), r²SCAN 0.39 eV (18%). At the Si and Ge of a channel, its barriers counted from H₂ in the gas were on average 0.33 eV too low (21%), and its energies to free an H atom 0.48 eV too high (18%). Some of the measured barriers count from H₂ dissolved in the oxide, which could move that first error by 0.1 eV (6%) either way. Those are all in Si, SiGe, SiC or SiO₂, and no other material's, passivant's or step's energy was checked."}], "members": [{"member": "H that leaves", "note": "The step is H in the O vacancy → the vacancy + H on a nearby anion, in a cell of charge +1. In r²SCAN another route's end, with the products placed otherwise, lies 0.31 eV under this one's, so the barrier from there is that much higher.", "HSE06": 1.8, "HISS": 2.06, "r²SCAN": 1.81}, {"member": "H₂", "note": "The step is the O vacancy + H₂ → 2 H on its cations. In HSE06 and r²SCAN the program warned that an end may lie above its minimum, which would make the barrier from it too low. The two paths differ in whether Zn60–O253 and In20–O120 change, so some of the functionals' spread may come from that.", "HSE06": 0.77, "HISS": 0.81, "r²SCAN": 0.66, "r²SCAN+rVV10": 0.66, "RPBE": 0.65}, {"member": "a proton that strips its H", "note": "The step is H in the O vacancy + H on a nearby anion → the vacancy + H₂, in a cell of charge +2. In HSE06 and r²SCAN an atom over 5 Å away moves by over 0.4 Å between the ends, so the energies may include a change in the stack itself. In r²SCAN another route's start, with the reactants placed otherwise, lies 0.40 eV under this one's, so the barrier from there is that much higher. The two paths differ in whether Al174–O250 changes, so some of the functionals' spread may come from that.", "HISS": 0.7}]}, {"quantity": "the reverse barrier, in eV", "methods_and_checks": [{"for": ["H that leaves", "a proton that strips its H"], "about": "Plane-wave PAW DFT, with waves that fade out about a cutoff of 510 eV and end at 561, the one k-point (¼, ¼, ¼) and 0.01 eV of Gaussian smearing. A learned potential proposed each route, and r²SCAN and HSE06 each relaxed its ends and its elastic band, unless a member's note says otherwise. The other hybrids are single points on HSE06's path, and the other functionals on r²SCAN's. Each member has its own lowest route, so the partner atoms can differ, as well as what the series changes. A route has a start and an end. Each is this route's own local minimum, with the reactants or the products side by side, and their lowest form can lie well under it. Against 10 measured activation energies of H₂'s reaction with dangling bonds and of the H's loss, with zero-point terms, HSE06 was 0.35 eV off on average (16% of their size). That missed our marks, but beat predicting no change between like cases. The others' mean misses were: HISS 0.36 eV (17%), r²SCAN 0.39 eV (18%). At the Si and Ge of a channel, its barriers counted from H₂ in the gas were on average 0.33 eV too low (21%), and its energies to free an H atom 0.48 eV too high (18%). Some of the measured barriers count from H₂ dissolved in the oxide, which could move that first error by 0.1 eV (6%) either way. Those are all in Si, SiGe, SiC or SiO₂, and no other material's, passivant's or step's energy was checked."}, {"for": ["H₂"], "about": "Plane-wave PAW DFT, with waves that fade out about a cutoff of 510 eV and end at 561, the one k-point (¼, ¼, ¼) and 0.01 eV of Gaussian smearing. A learned potential proposed each route, and r²SCAN and HSE06 each relaxed its ends and its elastic band, unless a member's note says otherwise. The other hybrids are single points on HSE06's path, and the other functionals on r²SCAN's. Each member has its own lowest route, so the partner atoms can differ, as well as what the series changes. A route has a start and an end. Each is this route's own local minimum, with the reactants or the products side by side, and their lowest form can lie well under it. A site alone was relaxed once from the clean stack's structure, with no search for lower forms. Against 10 measured activation energies of H₂'s reaction with dangling bonds and of the H's loss, with zero-point terms, HSE06 was 0.35 eV off on average (16% of their size). That missed our marks, but beat predicting no change between like cases. The others' mean misses were: HISS 0.36 eV (17%), r²SCAN 0.39 eV (18%). At the Si and Ge of a channel, its barriers counted from H₂ in the gas were on average 0.33 eV too low (21%), and its energies to free an H atom 0.48 eV too high (18%). Some of the measured barriers count from H₂ dissolved in the oxide, which could move that first error by 0.1 eV (6%) either way. Those are all in Si, SiGe, SiC or SiO₂, and no other material's, passivant's or step's energy was checked."}], "members": [{"member": "H that leaves", "note": "The step is H in the O vacancy → the vacancy + H on a nearby anion, in a cell of charge +1. In r²SCAN another route's end, with the products placed otherwise, lies 0.31 eV under this one's, so the barrier from there is that much higher.", "HSE06": 0.27, "HISS": 0.35, "r²SCAN": 0.18}, {"member": "H₂", "note": "The step is the O vacancy + H₂ → 2 H on its cations. In HSE06 and r²SCAN the program warned that an end may lie above its minimum, which would make the barrier from it too low. The two paths differ in whether Zn60–O253 and In20–O120 change, so some of the functionals' spread may come from that.", "HSE06": 1.36, "HISS": 1.58, "r²SCAN": 1.32, "r²SCAN+rVV10": 1.29, "RPBE": 1.09}, {"member": "a proton that strips its H", "note": "The step is H in the O vacancy + H on a nearby anion → the vacancy + H₂, in a cell of charge +2. In HSE06 and r²SCAN an atom over 5 Å away moves by over 0.4 Å between the ends, so the energies may include a change in the stack itself. In r²SCAN another route's start, with the reactants placed otherwise, lies 0.40 eV under this one's, so the barrier from there is that much higher. The two paths differ in whether Al174–O250 changes, so some of the functionals' spread may come from that.", "HSE06": 1.04, "HISS": 1.2, "r²SCAN": 1.08}], "agreement": {"margin": 0.05, "all methods": {"on_each_member's_sign": {"agree": 3, "disagree": 0}, "on_each_pair's_order": {"agree": 3, "disagree": 0}}, "HISS against HSE06": {"on_each_member's_sign": {"agree": 3, "disagree": 0}, "on_each_pair's_order": {"agree": 3, "disagree": 0}, "mean_difference": 0.153, "mean_absolute_difference_as_percent_of_the_mean_size": 17.2, "mean_absolute_difference_in_changes_between_members_as_percent_of_their_mean_size": 12.8}, "r²SCAN against HSE06": {"on_each_member's_sign": {"agree": 3, "disagree": 0}, "on_each_pair's_order": {"agree": 3, "disagree": 0}, "mean_difference": -0.03, "mean_absolute_difference_as_percent_of_the_mean_size": 6.4, "mean_absolute_difference_in_changes_between_members_as_percent_of_their_mean_size": 11.9}}}, {"quantity": "the reaction energy, in eV", "methods_and_checks": [{"for": ["H that leaves", "a proton that strips its H"], "about": "Plane-wave PAW DFT, with waves that fade out about a cutoff of 510 eV and end at 561, the one k-point (¼, ¼, ¼) and 0.01 eV of Gaussian smearing. A learned potential proposed each route, and r²SCAN and HSE06 each relaxed its ends and its elastic band, unless a member's note says otherwise. The other hybrids are single points on HSE06's path, and the other functionals on r²SCAN's. Each member has its own lowest route, so the partner atoms can differ, as well as what the series changes. A route has a start and an end. Each is this route's own local minimum, with the reactants or the products side by side, and their lowest form can lie well under it. Against 10 measured activation energies of H₂'s reaction with dangling bonds and of the H's loss, with zero-point terms, HSE06 was 0.35 eV off on average (16% of their size). That missed our marks, but beat predicting no change between like cases. The others' mean misses were: HISS 0.36 eV (17%), r²SCAN 0.39 eV (18%). At the Si and Ge of a channel, its barriers counted from H₂ in the gas were on average 0.33 eV too low (21%), and its energies to free an H atom 0.48 eV too high (18%). Some of the measured barriers count from H₂ dissolved in the oxide, which could move that first error by 0.1 eV (6%) either way. Those are all in Si, SiGe, SiC or SiO₂, and no other material's, passivant's or step's energy was checked."}, {"for": ["H₂"], "about": "Plane-wave PAW DFT, with waves that fade out about a cutoff of 510 eV and end at 561, the one k-point (¼, ¼, ¼) and 0.01 eV of Gaussian smearing. A learned potential proposed each route, and r²SCAN and HSE06 each relaxed its ends and its elastic band, unless a member's note says otherwise. The other hybrids are single points on HSE06's path, and the other functionals on r²SCAN's. Each member has its own lowest route, so the partner atoms can differ, as well as what the series changes. A route has a start and an end. Each is this route's own local minimum, with the reactants or the products side by side, and their lowest form can lie well under it. A site alone was relaxed once from the clean stack's structure, with no search for lower forms. Against 10 measured activation energies of H₂'s reaction with dangling bonds and of the H's loss, with zero-point terms, HSE06 was 0.35 eV off on average (16% of their size). That missed our marks, but beat predicting no change between like cases. The others' mean misses were: HISS 0.36 eV (17%), r²SCAN 0.39 eV (18%). At the Si and Ge of a channel, its barriers counted from H₂ in the gas were on average 0.33 eV too low (21%), and its energies to free an H atom 0.48 eV too high (18%). Some of the measured barriers count from H₂ dissolved in the oxide, which could move that first error by 0.1 eV (6%) either way. Those are all in Si, SiGe, SiC or SiO₂, and no other material's, passivant's or step's energy was checked."}], "members": [{"member": "H that leaves", "note": "The step is H in the O vacancy → the vacancy + H on a nearby anion, in a cell of charge +1. In r²SCAN another route's end, with the products placed otherwise, lies 0.31 eV under this one's, so the barrier from there is that much higher.", "HSE06": 1.53, "HISS": 1.7, "r²SCAN": 1.62}, {"member": "H₂", "note": "The step is the O vacancy + H₂ → 2 H on its cations. In HSE06 and r²SCAN the program warned that an end may lie above its minimum, which would make the barrier from it too low. The two paths differ in whether Zn60–O253 and In20–O120 change, so some of the functionals' spread may come from that.", "HSE06": -0.59, "HISS": -0.78, "r²SCAN": -0.65, "r²SCAN+rVV10": -0.63, "RPBE": -0.44}, {"member": "a proton that strips its H", "note": "The step is H in the O vacancy + H on a nearby anion → the vacancy + H₂, in a cell of charge +2. In HSE06 and r²SCAN an atom over 5 Å away moves by over 0.4 Å between the ends, so the energies may include a change in the stack itself. In r²SCAN another route's start, with the reactants placed otherwise, lies 0.40 eV under this one's, so the barrier from there is that much higher. The two paths differ in whether Al174–O250 changes, so some of the functionals' spread may come from that.", "HISS": -0.5}]}]}